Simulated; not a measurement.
{"formula": "MoS2", "space_group": "P6_3/mmc", "property": "a dopant's or impurity's charge states, levels and formation energy", "of": {"defect": "In on Mo's site"}, "series": ["Guests on Mo's site in MoS2 (P6_3/mmc)", "In on Mo's site in different crystals"], "results": {"r²SCAN+rVV10": {"method": {"name": "r²SCAN+rVV10 supercell at one k-point, searched from several starting structures in PBEsol, corrected for its size, and set against HSE06's band edges, with the energies of the states that are stable or nearly so from a larger supercell of 114 atoms at four k-points", "program": "VASP 6.6.1 for the supercells and the alignment of the band edges, and our DFT code for the host's permittivities, gap in HSE06 and competing phases, with our own scripts for the search, the relaxations and the size correction", "known_error": "As it's run here, 23 levels of single acceptors were 0.20 eV from measured ones on average, or 48% of their mean depth, and mostly too deep. It gave no value for 1 more, which may be the harder ones. The tests of the method as it's run here weren't blind: the calculation, and our rules for which values count, were refined after results on those cases had been seen, though nothing was fitted to them. With earlier builds and no larger supercell, a blind test missed our pass mark on 15 acceptors, whose depths were 0.20 eV from measured ones on average (75% of the mean depth), and mostly too large. Formation energies were checked only for 8 interstitial 3d metals in Si, and were 0.43 eV (16%) from measured ones on average, and mostly too low.", "formation_energies": "They are VASP's, all lowered by 0.06 eV, which is our DFT code's difference from it on single points at a charge of −1, each with its own elements. That is because VASP's PAW files here are lighter."}, "values": {"host_band_gap_in_HSE06_eV": 1.48, "stable_charges": [0, -1, -2, -3], "transition_levels": [{"charges": "0/-1", "above_valence_band_eV": 0.49, "below_conduction_band_eV": 0.99}, {"charges": "-1/-2", "above_valence_band_eV": 0.87, "below_conduction_band_eV": 0.61}, {"charges": "-2/-3", "above_valence_band_eV": 1.33, "below_conduction_band_eV": 0.15}], "formation_energy_with_fermi_level_at_valence_band_top_eV": {"+1": 4.32, "0": 4.06, "-1": 4.55, "-2": 5.42, "-3": 6.75}, "formation_energy_with_fermi_level_in_mid_gap_eV": 3.82, "growth_for_these_energies": {"favours_the_defect": "most", "chemical_potentials_from_elements_at_0_K_eV": {"In": -1.93, "Mo": -2.97}, "in_equilibrium_with": ["elemental S", "solid In₂S₃ from the Materials Project"]}, "unpaired_electrons": {"0": 1, "-1": null, "-2": 1, "-3": 0}, "capture_of_a_carrier": {"check_of_the_relaxation_energy": {"method": "r²SCAN+rVV10 in VASP, on its own structures, corrected for each cell's size", "in_the_first_supercell_at_one_k_point_eV": 0.05, "in_114_atoms_with_four_k_points_eV": 0.02}, "charge_before": 0, "captures": "electron", "zero_phonon_line_eV": 0.99, "relaxation_energy_eV": 0.05, "mean_phonon_energy_meV": null, "huang_rhys_factor": null, "classical_barrier_to_nonradiative_capture_eV": null, "emission_peak_if_radiative_eV": 0.94, "emission_width_at_300_K_eV": 0.12}}, "bader_charges": {"method": "Bader's partition of r²SCAN+rVV10's density in our DFT code, on VASP's structures and spins, in units of e. They are usually much smaller than formal charges.", "by_the_cell's_charge": {"0": {"guest": 1.35, "atom_that_it_replaces": 1.32, "nearest_neighbours": [{"element": "S", "count": 6, "mean_charge": -0.71, "in_the_perfect_crystal": -0.66}]}, "−1": {"guest": 1.36, "atom_that_it_replaces": 1.32, "nearest_neighbours": [{"element": "S", "count": 6, "mean_charge": -0.75, "in_the_perfect_crystal": -0.66}]}, "−2": {"guest": 1.37, "atom_that_it_replaces": 1.32, "nearest_neighbours": [{"element": "S", "count": 6, "mean_charge": -0.78, "in_the_perfect_crystal": -0.66}]}, "−3": {"guest": 1.38, "atom_that_it_replaces": 1.32, "nearest_neighbours": [{"element": "S", "count": 6, "mean_charge": -0.81, "in_the_perfect_crystal": -0.66}]}}}, "second_code": {"method": "Our DFT code repeated the stable states in r²SCAN+rVV10 as single points on VASP's structures and spins, with its own PAW files and its own energies of the elements. It then searched each for a lower electronic state, with the spin free and the atoms held. The structures, the band edges, any change in a larger supercell and any hydrogen-like estimate are taken from the first calculation, so those aren't checked.", "levels_above_valence_band": {"(0/−1)": {"VASP_eV": 0.49, "dft_eV": 0.49, "difference_as_percent_of_the_gap": 0.0}, "(−1/−2)": {"VASP_eV": 0.87, "dft_eV": 0.84, "difference_as_percent_of_the_gap": -1.6}, "(−2/−3)": {"VASP_eV": 1.33, "dft_eV": 1.3, "difference_as_percent_of_the_gap": -1.9}}, "formation_energy_from_the_elements_in_mid_gap": {"VASP_eV": 4.92, "dft_eV": 4.86, "difference_as_percent": -1.2}, "search_by_charge": {"0": "It found no state more than 0.05 eV lower.", "−1": "It found no state more than 0.05 eV lower.", "−2": "It found no state more than 0.05 eV lower.", "−3": "It found no state more than 0.05 eV lower."}}, "g0w0": {"method": "Our DFT code ran G₀W₀ from r²SCAN, without spin–orbit coupling, on the host's own cell, with a k-mesh of 5×5×2, and on the defect's closed shells, with the supercell's 54 sites and one k-point. A closed shell's quasiparticle gives the level with the atoms held, and our own code corrects that for the cell's size, taking its charge as a point. It also adds the change that treating the layers as dielectric slabs makes to r²SCAN+rVV10's level in that cell. VASP's energy of the relaxation that follows is added where an electron leaves, and subtracted where one arrives. A level that takes several electrons at once is the mean of its steps. These levels weren't converged in the cell's size or checked against measurements, and a d or f level can depend strongly on the functional from which G₀W₀ starts.", "host's_gap_eV": 1.41, "levels": {"(0/−1)": {"r²SCAN+rVV10's_level_as_percent_of_HSE06's_gap": 33, "doubt": "Our DFT code warned of this quasiparticle, or it mixes several of r²SCAN's orbitals.", "G₀W₀'s_level_above_its_valence_band_eV": 0.47, "as_percent_of_its_gap": 33, "steps": [{"from_charge": -1, "to_charge": 0, "G₀W₀'s_level_with_the_atoms_held_eV": 0.37, "r²SCAN+rVV10's_relaxation_energy_eV": 0.05, "change_in_a_larger_supercell_eV": 0.04}]}, "(−1/−2)": {"r²SCAN+rVV10's_level_as_percent_of_HSE06's_gap": 59, "G₀W₀'s_level_above_its_valence_band_eV": 0.8, "as_percent_of_its_gap": 57, "steps": [{"from_charge": -1, "to_charge": -2, "G₀W₀'s_level_with_the_atoms_held_eV": 0.91, "r²SCAN+rVV10's_relaxation_energy_eV": 0.03, "change_in_a_larger_supercell_eV": -0.08}]}, "(−2/−3)": {"r²SCAN+rVV10's_level_as_percent_of_HSE06's_gap": 90, "doubt": "Our DFT code warned of this quasiparticle, or it mixes several of r²SCAN's orbitals.", "G₀W₀'s_level_above_its_valence_band_eV": 1.49, "as_percent_of_its_gap": 105, "steps": [{"from_charge": -3, "to_charge": -2, "G₀W₀'s_level_with_the_atoms_held_eV": 1.6, "r²SCAN+rVV10's_relaxation_energy_eV": 0.02, "change_in_a_larger_supercell_eV": -0.13}]}}}}, "HSE06": {"method": {"name": "HSE06 supercell at one k-point, with the atoms relaxed from where r²SCAN+rVV10 left them after a search in PBEsol, and corrected for its size, with r²SCAN+rVV10's changes of energy in a larger supercell of 114 atoms at four k-points", "program": "Our DFT code, after the semilocal runs in VASP 6.6.1, with our own scripts for the search, the relaxations and the size correction", "known_error": "As it's run here, 22 levels of single acceptors were 0.12 eV from measured ones on average, or 29% of their mean depth. It gave no value for 2 more, which may be the harder ones. The tests of the method as it's run here weren't blind: the calculation, and our rules for which values count, were refined after results on those cases had been seen, though nothing was fitted to them."}, "values": {"host_band_gap_eV": 1.35, "stable_charges": [0, -1, -2, -3], "transition_levels": [{"charges": "0/-1", "above_valence_band_eV": 0.35, "below_conduction_band_eV": 1.0}, {"charges": "-1/-2", "above_valence_band_eV": 0.75, "below_conduction_band_eV": 0.6}, {"charges": "-2/-3", "above_valence_band_eV": 1.19, "below_conduction_band_eV": 0.15}], "capture_of_a_carrier": {"check_of_the_relaxation_energy": {"method": "r²SCAN+rVV10 in VASP, on its own structures, corrected for each cell's size", "in_the_first_supercell_at_one_k_point_eV": 0.05, "in_114_atoms_with_four_k_points_eV": 0.02}, "charge_before": 0, "captures": "electron", "zero_phonon_line_eV": 1.0, "relaxation_energy_eV": 0.01, "mean_phonon_energy_meV": null, "huang_rhys_factor": null, "classical_barrier_to_nonradiative_capture_eV": null, "emission_peak_if_radiative_eV": 0.99, "emission_width_at_300_K_eV": 0.06}}}, "DD-RSH-CAM": {"method": {"name": "DD-RSH-CAM supercell at one k-point, with the atoms relaxed from where r²SCAN+rVV10 left them after a search in PBEsol, and corrected for its size, with r²SCAN+rVV10's changes of energy in a larger supercell of 114 atoms at four k-points", "program": "Our DFT code, after the semilocal runs in VASP 6.6.1, with our own scripts for the search, the relaxations and the size correction", "known_error": "As it's run here, 20 levels of single acceptors were 0.53 eV from measured ones on average, or 122% of their mean depth, and mostly too deep. We count that as a miss. It gave no value for 4 more, which may be the harder ones. The tests of the method as it's run here weren't blind: the calculation, and our rules for which values count, were refined after results on those cases had been seen, though nothing was fitted to them."}, "values": {"host_band_gap_eV": 1.38, "stable_charges": [0, -1, -2, -3], "transition_levels": [{"charges": "0/-1", "above_valence_band_eV": 0.36, "below_conduction_band_eV": 1.01}, {"charges": "-1/-2", "above_valence_band_eV": 0.77, "below_conduction_band_eV": 0.6}, {"charges": "-2/-3", "above_valence_band_eV": 1.22, "below_conduction_band_eV": 0.16}], "capture_of_a_carrier": {"check_of_the_relaxation_energy": {"method": "r²SCAN+rVV10 in VASP, on its own structures, corrected for each cell's size", "in_the_first_supercell_at_one_k_point_eV": 0.05, "in_114_atoms_with_four_k_points_eV": 0.02}, "charge_before": 0, "captures": "electron", "zero_phonon_line_eV": 1.01, "relaxation_energy_eV": 0.01, "mean_phonon_energy_meV": null, "huang_rhys_factor": null, "classical_barrier_to_nonradiative_capture_eV": null, "emission_peak_if_radiative_eV": 1.0, "emission_width_at_300_K_eV": 0.06}}}}, "agreement": "The functionals r²SCAN+rVV10, HSE06 and DD-RSH-CAM agree that this defect can turn negative (an acceptor level), and that it is stable at a charge of 0, −1, −2 and −3. A level counts here however deep it is, and needn't dope the crystal. Of the levels that can be compared, (0/−1) differs most: r²SCAN+rVV10, HSE06 and DD-RSH-CAM put it 33%, 26% and 26% of the way up their gaps, and differ by 7% of the gap. These results aren't independent: the hybrids start from r²SCAN+rVV10's structures and spins, or from each other's, and try no other charge, and r²SCAN+rVV10 takes HSE06's band edges.", "formation_energy_from_the_elements_in_mid_gap": {"about": "The guest comes from its element at 0 K, and any atom that it replaces returns to its own, so no compound limits their chemical potentials. The Fermi level is in the middle of HSE06's gap, and each method has its own lowest charge there. The elements have r²SCAN's structures and magnetic orders in each method, but for weak moments and moves worth under 0.05 eV, and any change that r²SCAN found in a larger supercell is added in each. Unless it's noted otherwise, the r²SCAN and rev-vdW-DF2 values are VASP's, shifted by our DFT code's difference from it on single points in r²SCAN. The HSE06 value comes from the same code and supercells as its levels, with no dispersion forces. The rev-vdW-DF2 value comes from single points in VASP on r²SCAN's structures and spins, at each charge within 0.5 eV of the lowest in r²SCAN. HSE06's and rev-vdW-DF2's formation energies haven't been checked against measurements. HSE06's value rests on elemental Mo, and a hybrid is poorly suited to a metal with partly filled d bands.", "r²SCAN+rVV10": {"program": "VASP, shifted towards our DFT code", "charge": -1, "energy_eV": 4.86}, "HSE06": {"program": "our DFT code", "charge": -1, "energy_eV": 5.14, "by_charge_with_fermi_level_at_valence_band_top_eV": {"0": 5.47, "−1": 5.81, "−2": 6.56, "−3": 7.75}}, "rev-vdW-DF2": {"program": "VASP, shifted towards our DFT code", "charge": -1, "energy_eV": 4.89}, "agreement": {"on_the_sign": "they agree", "spread_eV": 0.28, "spread_as_percent_of_the_mean_size": 6}}, "explaining_quantities": {"about": "These are for the first supercell, and the charges that came out stable, except those whose energy is only an estimate. Each functional relaxes from the last one's structure, and stops once it's predicted to gain under 8 meV more (16 in r²SCAN, after its first step), so distances may be a few hundredths of an Å off its own minimum, or still the last one's. One k-point can split bonds that should be equal, by as much as 6% for a soft centre in a narrow gap, and so a splitting of that size doesn't show a real distortion. A guest's move off its site may be false too. Orbitals are Kohn–Sham ones at the supercell's one k-point, which misses the band edges, and count from that functional's own valence-band top with no correction for the cell's charge, so they aren't transition levels. The nearest atoms needn't all be bonded.", "host_band_edges_on_r²SCAN+rVV10's_structure_with_the_mean_potentials_aligned": {"r²SCAN+rVV10": {"valence_band_top_eV": 0.0, "conduction_band_bottom_eV": 1.02}, "HSE06": {"valence_band_top_eV": -0.29, "conduction_band_bottom_eV": 1.19}}, "host_static_permittivity_in_r²SCAN_principal_values": [5.8, 14.8, 14.8], "r²SCAN+rVV10": {"moments_and_shares": "within VASP's atomic spheres", "nearest_atoms_of_the_replaced_atom_Å": {"S": [2.4, 2.4, 2.4, 2.4, 2.4, 2.41]}, "by_charge": {"0": {"nearest_atoms_Å": {"S": [2.56, 2.56, 2.56, 2.56, 2.56, 2.57], "Mo": [3.19, 3.19]}, "guest_off_its_site_Å": 0.05, "largest_move_of_a_host_atom_Å": 0.2, "the_cell's_moment_μB": 1, "moment_on_the_guest_μB": 0.0, "highest_filled_orbital": {"eV": -0.33, "percent_on_the_guest": 1}, "lowest_empty_orbital": {"eV": 0.05, "percent_on_the_guest": 1}}, "-1": {"is_settled": false, "nearest_atoms_Å": {"S": [2.55, 2.55, 2.55, 2.55, 2.57, 2.57]}, "guest_off_its_site_Å": 0.04, "largest_move_of_a_host_atom_Å": 0.17, "the_cell's_moment_μB": 0, "highest_filled_orbital": {"eV": 0.16, "percent_on_the_guest": 2}, "lowest_empty_orbital": {"eV": 0.51, "percent_on_the_guest": 2}}, "-2": {"nearest_atoms_Å": {"S": [2.54, 2.54, 2.54, 2.54, 2.56, 2.56]}, "guest_off_its_site_Å": 0.05, "largest_move_of_a_host_atom_Å": 0.16, "the_cell's_moment_μB": 1, "moment_on_the_guest_μB": 0.01, "highest_filled_orbital": {"eV": 0.66, "percent_on_the_guest": 2}, "lowest_empty_orbital": {"eV": 0.93, "percent_on_the_guest": 2}}, "-3": {"nearest_atoms_Å": {"S": [2.54, 2.54, 2.54, 2.54, 2.54, 2.55]}, "guest_off_its_site_Å": 0.03, "largest_move_of_a_host_atom_Å": 0.16, "the_cell's_moment_μB": 0, "highest_filled_orbital": {"eV": 0.92, "percent_on_the_guest": 2}, "lowest_empty_orbital": {"eV": 1.13, "percent_on_the_guest": 0}}}}, "HSE06": {"moments_and_shares": "Hirshfeld's and Voronoi's, in our DFT code", "nearest_atoms_of_the_replaced_atom_Å": {"S": [2.39, 2.39, 2.39, 2.39, 2.39, 2.39]}, "by_charge": {"0": {"nearest_atoms_Å": {"S": [2.55, 2.55, 2.55, 2.55, 2.56, 2.56]}, "guest_off_its_site_Å": 0.05, "largest_move_of_a_host_atom_Å": 0.21, "the_cell's_moment_μB": 1, "moment_on_the_guest_μB": 0.03, "highest_filled_orbital": {"eV": -0.42, "percent_on_the_guest": 1}, "lowest_empty_orbital": {"eV": 0.48, "percent_on_the_guest": 3}}, "-1": {"nearest_atoms_Å": {"S": [2.54, 2.54, 2.54, 2.54, 2.56, 2.56]}, "guest_off_its_site_Å": 0.04, "largest_move_of_a_host_atom_Å": 0.18, "the_cell's_moment_μB": 0, "highest_filled_orbital": {"eV": 0.11, "percent_on_the_guest": 3}, "lowest_empty_orbital": {"eV": 1.0, "percent_on_the_guest": 3}}, "-2": {"nearest_atoms_Å": {"S": [2.52, 2.53, 2.53, 2.53, 2.55, 2.55]}, "guest_off_its_site_Å": 0.05, "largest_move_of_a_host_atom_Å": 0.17, "the_cell's_moment_μB": 1, "moment_on_the_guest_μB": 0.03, "highest_filled_orbital": {"eV": 0.71, "percent_on_the_guest": 3}, "lowest_empty_orbital": {"eV": 1.45, "percent_on_the_guest": 2}}, "-3": {"nearest_atoms_Å": {"S": [2.52, 2.53, 2.53, 2.53, 2.53, 2.53]}, "guest_off_its_site_Å": 0.03, "largest_move_of_a_host_atom_Å": 0.16, "the_cell's_moment_μB": 0, "highest_filled_orbital": {"eV": 1.09, "percent_on_the_guest": 3}, "lowest_empty_orbital": {"eV": 1.43, "percent_on_the_guest": 0}}}}, "DD-RSH-CAM": {"moments_and_shares": "Hirshfeld's and Voronoi's, in our DFT code", "nearest_atoms_of_the_replaced_atom_Å": {"S": [2.39, 2.39, 2.39, 2.39, 2.39, 2.39]}, "by_charge": {"0": {"nearest_atoms_Å": {"S": [2.55, 2.55, 2.56, 2.56, 2.56, 2.56]}, "guest_off_its_site_Å": 0.05, "largest_move_of_a_host_atom_Å": 0.21, "the_cell's_moment_μB": 1, "moment_on_the_guest_μB": 0.03, "highest_filled_orbital": {"eV": -0.4, "percent_on_the_guest": 1}, "lowest_empty_orbital": {"eV": 0.5, "percent_on_the_guest": 3}}, "-1": {"nearest_atoms_Å": {"S": [2.55, 2.55, 2.55, 2.55, 2.56, 2.56]}, "guest_off_its_site_Å": 0.04, "largest_move_of_a_host_atom_Å": 0.19, "the_cell's_moment_μB": 0, "highest_filled_orbital": {"eV": 0.11, "percent_on_the_guest": 3}, "lowest_empty_orbital": {"eV": 1.01, "percent_on_the_guest": 3}}, "-2": {"nearest_atoms_Å": {"S": [2.53, 2.53, 2.54, 2.54, 2.56, 2.56]}, "guest_off_its_site_Å": 0.05, "largest_move_of_a_host_atom_Å": 0.17, "the_cell's_moment_μB": 1, "moment_on_the_guest_μB": 0.03, "highest_filled_orbital": {"eV": 0.69, "percent_on_the_guest": 3}, "lowest_empty_orbital": {"eV": 1.44, "percent_on_the_guest": 2}}, "-3": {"nearest_atoms_Å": {"S": [2.53, 2.53, 2.54, 2.54, 2.54, 2.54]}, "guest_off_its_site_Å": 0.03, "largest_move_of_a_host_atom_Å": 0.17, "the_cell's_moment_μB": 0, "highest_filled_orbital": {"eV": 1.04, "percent_on_the_guest": 2}, "lowest_empty_orbital": {"eV": 1.46, "percent_on_the_guest": 0}}}}}, "structure": {"host": {"relaxed_in": "r²SCAN+rVV10", "relaxed_by": "our DFT code", "cell": {"a": 3.173, "c": 12.436}, "sites": [["Mo", "2c", "1/3", "2/3", 0.25], ["S", "4f", "1/3", "2/3", 0.6249]], "starting_structure": "a measured one from the Crystallography Open Database"}, "defect_in_r²SCAN+rVV10": {"supercell_vectors_Å": [[9.52, 0.0, 0.0], [4.76, 8.244, 0.0], [0.0, 0.0, 12.436]], "the_16_nearest_atoms_from_the_guest_by_charge_Å": {"0": [["S", 1.69, -1.06, 1.59], ["S", -0.07, 2.0, 1.6], ["S", -1.74, -1.01, 1.58], ["S", -1.73, -1.01, -1.6], ["S", -0.07, 1.99, -1.62], ["S", 1.68, -1.06, -1.62], ["Mo", 3.19, -0.07, -0.02], ["Mo", 1.54, 2.8, -0.02], ["Mo", -3.28, -0.05, -0.02], ["Mo", -1.67, 2.83, -0.02], ["Mo", -1.67, -2.83, -0.01], ["Mo", 1.62, -2.87, -0.02], ["S", 3.11, 1.79, 1.52], ["S", 3.11, 1.79, -1.55], ["S", -3.21, 1.8, 1.53], ["S", -3.21, 1.8, -1.56]], "-1, not settled": [["S", -0.05, 1.98, -1.6], ["S", -0.05, 1.98, 1.6], ["S", 1.69, -1.04, 1.6], ["S", 1.69, -1.04, -1.6], ["S", -1.73, -1.02, 1.6], ["S", -1.74, -1.01, -1.6], ["Mo", 3.2, -0.02, 0.0], ["Mo", 1.58, 2.79, 0.0], ["Mo", -1.63, 2.83, 0.0], ["Mo", -3.27, -0.03, 0.0], ["Mo", 1.64, -2.83, 0.0], ["Mo", -1.67, -2.83, 0.0], ["S", 3.16, 1.82, 1.54], ["S", 3.16, 1.82, -1.54], ["S", -3.18, 1.81, 1.54], ["S", -3.18, 1.81, -1.54]], "-2": [["S", -0.05, 1.96, 1.61], ["S", -0.05, 1.96, -1.61], ["S", 1.67, -1.03, -1.61], ["S", 1.67, -1.03, 1.61], ["S", -1.73, -1.01, 1.6], ["S", -1.73, -1.01, -1.6], ["Mo", 1.57, 2.79, 0.0], ["Mo", 3.2, -0.04, 0.0], ["Mo", -1.64, 2.81, 0.0], ["Mo", 1.62, -2.83, 0.0], ["Mo", -3.28, -0.04, 0.0], ["Mo", -1.68, -2.83, 0.0], ["S", 3.14, 1.81, 1.54], ["S", 3.14, 1.81, -1.54], ["S", -3.2, 1.81, 1.54], ["S", -3.2, 1.81, -1.54]], "-3": [["S", -0.03, 1.96, 1.61], ["S", 1.68, -1.01, -1.61], ["S", -0.03, 1.97, -1.61], ["S", 1.69, -1.01, 1.61], ["S", -1.71, -0.99, -1.61], ["S", -1.7, -0.99, 1.61], ["Mo", 1.58, 2.82, 0.0], ["Mo", 3.24, -0.05, 0.0], ["Mo", -1.63, 2.8, 0.0], ["Mo", 1.62, -2.82, 0.0], ["Mo", -3.27, -0.03, 0.0], ["Mo", -1.65, -2.83, 0.0], ["S", 3.14, 1.81, 1.54], ["S", 3.14, 1.81, -1.54], ["S", -3.19, 1.82, 1.54], ["S", -3.19, 1.82, -1.55]]}}}, "notes": {"on all the methods": ["Charges from +1 to −3 were calculated, in a supercell of 54 atoms whose images lie 9.5 Å apart. There, at one mean-value k-point, away from Γ, VASP relaxed 40 defect structures with PBEsol, and then, with r²SCAN+rVV10, the best at each charge that the defect held. A relaxation stops, often at its first step in the second functional, once it is predicted to gain under 4 meV more in the first or 8 meV in the second (16 after its first step), and that gain is counted. One that runs out of steps may have up to 50 meV left. The size correction (after Kumagai and Oba) uses a static permittivity of 5.8 to 14.8 by axis. That correction takes the crystal as uniform, and served for the search's comparisons of sites, structures and spins in PBEsol and r²SCAN+rVV10, and for relaxation energies. For the formation energies and levels it was then replaced, in each functional and supercell, by a like correction for a Gaussian charge in a stack of dielectric slabs, one for each layer, with 0.7 Å of vacuum between them and the same overall permittivities. That includes a dipole across the nearest gap between layers, whose size was matched to the far atoms' potentials. None of the tests against measurements used the slabs. Of the structures in PBEsol, 20 began from random distortions, at charges of +1, 0, −1, −2 and −3. Where PBEsol left other forms near the best there, the lowest few were relaxed in r²SCAN+rVV10 too. That stage found no clearly lower state that is counted.", "Only the nearest neighbours are listed, so longer bonds may be left out.", "Every value leaves out spin–orbit coupling, which in r²SCAN+rVV10 hardly changes the host's gap.", "The host was relaxed with its symmetry kept. On a coarser k-mesh that both codes took, VASP's gap with the supercell's PAW files differs from our DFT code's in HSE06 by +0.013 eV (+0.9%), and in DD-RSH-CAM by +0.011 eV (+0.7%).", "DD-RSH-CAM's share of exact exchange comes from the electronic permittivity in r²SCAN, and wasn't made self-consistent. Fitted to the screening in the random-phase approximation on r²SCAN's bands, its inverse range is 1.39 Å⁻¹.", "The search can still miss a lower structure. In 91 settled defects of a random sample, twelve further random starting structures at each charge that they held lowered the least energy at some Fermi level by over 0.1 eV in 11, in r²SCAN's first supercell. The median of those falls was 0.4 eV (17% of the gap), and the largest 1.9 eV. Counting unstable charges too, 27 of 424 states fell by over 0.1 eV. This record's values include no such further random structures.", "To scale any error here, 0.1 eV is 6.8% of this crystal's gap in HSE06. The tests and other runs of ours that the methods' notes cite mostly used earlier builds of the programs."], "on r²SCAN+rVV10": ["Aligned by the mean electrostatic potential, HSE06's valence-band top lies 0.29 eV below r²SCAN+rVV10's, and its conduction-band bottom 0.17 eV above r²SCAN+rVV10's, whose gap is 1.02 eV with the supercell's settings. Unless it is said below, a deep level stays put while those edges move, so its depth changes by that edge's shift.", "With r²SCAN+rVV10, VASP also relaxed the states that are stable or nearly so in a larger supercell, of 114 atoms whose images lie 13.8 Å apart, and corrected them likewise. That changed their energies by +0.02 eV at +1, −0.15 eV at 0, −0.10 eV at −1, −0.18 eV at −2 and −0.31 eV at −3. In that cell they and the perfect crystal were last relaxed with four k-points in place of one, which by itself changed their energies by up to 0.01 eV. But at +1 the run with four can't be used, as it didn't finish, moved the far atoms too or brought one of the defect's levels into a band. So the energy there is less sure, and takes that change from the nearest charge that has its own. The results include those changes, while the structures and the relaxation that follows a capture are the first cell's. Any other charge takes the change of the nearest one that was repeated. Counting from the valence-band top, the first cell alone gave (0/−1) at 0.45 eV; (−1/−2) at 0.94 eV; (−2/−3) at 1.46 eV. A still larger cell might move (−2/−3) and the formation energy by up to as much again, either way.", "No positive state was found to be stable in the gap (though the crossing (+1/0) lies only 0.26 eV inside the valence band).", "At a charge of −1, it has 6 S at 2.55 Å, where Mo had 6 S at 2.40 Å. At a charge of 0, with one unpaired electron and 79% of the atoms' spin on four Mo, it has 6 S at 2.56 Å, where Mo had 6 S at 2.40 Å. At a charge of −2, with one unpaired electron and 76% of the atoms' spin on four Mo, it has 6 S at 2.55 Å, where Mo had 6 S at 2.40 Å. At a charge of −3, it has 6 S at 2.54 Å, where Mo had 6 S at 2.40 Å.", "At a charge of 0 the defect can capture an electron from the conduction-band bottom, which frees 0.99 eV. The atoms then move, by 0.9 amu^½ Å in mass-weighted distance, and give 0.05 eV to phonons, so the emission peaks at 0.94 eV. They relax too little within the cell for the phonons' energy to be told from noise, but by a classical estimate the band is 0.12 eV wide at half its height at 300 K. As it came, that energy is 33 meV, for a Huang–Rhys factor of 1.4, which is only for information. The two states' parabolas cross 4.8 eV up, which is the classical barrier to capture without light. Any error in HSE06's gap passes into these energies. With so little relaxation the barrier can't be told from noise either. In our tests of an earlier version of this method in GaN, emission peaks were 0.15 to 0.9 eV too low, or 4 to 26% of its gap.", "Each layer's mean position in its plane was held, since in a supercell one defect can make whole layers slide, as it couldn't in a large crystal. The spin isn't settled, since in the first supercell, with two unpaired electrons the charge of −1 lies only about 0.01 eV higher than with none. That near the conduction-band bottom, and at so high a charge, (−2/−3) may not lie in the gap at all, given the error of the correction for the cell's size. No sure result came of the search for a distortion that traps a hole at a charge of −1, so a lower state at a charge of 0 may have been missed.", "The level (−2/−3) lies inside r²SCAN's own conduction band, and would leave the gap if it moved with that edge to HSE06's.", "The chemical potentials rest on energies at 0 K in r²SCAN+rVV10, by our DFT code, of the elements, the host and any competing phases, each relaxed within its symmetry and searched for lower magnetic states in small cells. Those phases were picked from lists of known and predicted crystals by earlier calculations and learned potentials' estimates, so one may have been missed. Unmeasured cells that seem to be only the host with a little of the guest weren't counted."], "on HSE06": ["Our DFT code then relaxed the perfect cell and six of the defect's structures in HSE06, on the same lattice but without dispersion forces. The perfect cell's atoms moved by up to 0.02 Å, which gained 0.14 eV, and the defect's structures were given the same moves beforehand. The valence-band top and the gap of 1.35 eV are HSE06's by our DFT code for the crystal's own cell, whose atoms were relaxed likewise, but on a k-mesh and with its symmetry kept. That narrowed the gap by 0.13 eV.", "At each structure's end our DFT code searched for a lower electronic state, with the net spin free. The atoms were held in that search, so it can miss a state that is lower only once they have moved. At a charge of +1 the state that counts is that search's, with opposed moments and no net spin, and lies 0.06 eV below the state with no net spin from which the search began, which is part of its gain on relaxing. At a charge of −1 the state that counts is that search's, with opposed moments and no net spin, and lies 0.07 eV below the state with no net spin from which the search began, which is part of its gain on relaxing.", "With r²SCAN+rVV10, VASP also relaxed the states that are stable or nearly so in a larger supercell, of 114 atoms whose images lie 13.8 Å apart, and corrected them likewise. That changed their energies by +0.02 eV at +1, −0.15 eV at 0, −0.10 eV at −1, −0.18 eV at −2 and −0.31 eV at −3. In that cell they and the perfect crystal were last relaxed with four k-points in place of one, which by itself changed their energies by up to 0.01 eV. But at +1 the run with four can't be used, as it didn't finish, moved the far atoms too or brought one of the defect's levels into a band. So the energy there is less sure, and takes that change from the nearest charge that has its own. HSE06 wasn't run in that cell, and its energies at those charges are given the same changes. A still larger cell might move a level by up to as much again, either way. Any other charge takes the change of the nearest one that was repeated.", "As the Fermi level rises through the gap, the defect's charge goes from 0 to −1, then −2, then −3. (0/−1) lies 0.35 eV above the valence-band top and 1.00 eV below the conduction-band bottom. (−1/−2) lies 0.75 eV above the valence-band top and 0.60 eV below the conduction-band bottom. (−2/−3) lies 1.19 eV above the valence-band top and 0.15 eV below the conduction-band bottom. No positive state was found to be stable in the gap (though the crossing (+1/0) lies only 0.41 eV inside the valence band).", "Counting from the valence-band top, the study from r²SCAN+rVV10's energies, in HSE06's gap of 1.48 eV on r²SCAN's structure, has (0/−1) at 0.49 eV; (−1/−2) at 0.87 eV; (−2/−3) at 1.33 eV.", "At a charge of −1, it has 6 S at 2.55 Å, where Mo had 6 S at 2.39 Å. At a charge of 0, with one unpaired electron and 85% of the atoms' spin on six Mo, it has 6 S at 2.55 Å, where Mo had 6 S at 2.39 Å. At a charge of −2, with one unpaired electron and 65% of the atoms' spin on three Mo, it has 6 S at 2.52 to 2.55 Å, where Mo had 6 S at 2.39 Å. At a charge of −3, it has 6 S at 2.53 Å, where Mo had 6 S at 2.39 Å.", "The defect's own relaxation in HSE06 gained 0.08 eV at +1, 0.01 eV at 0, 0.08 eV at −1, 0.01 eV at −2 and 0.01 eV at −3.", "At a charge of 0 the defect can capture an electron from the conduction-band bottom, which frees 1.00 eV. The atoms then move, by 0.5 amu^½ Å in mass-weighted distance, and give 0.01 eV to phonons, so the emission peaks at 0.99 eV. They relax too little within the cell for the phonons' energy to be told from noise, but by a classical estimate the band is 0.06 eV wide at half its height at 300 K. The two states' parabolas cross 22.3 eV up, which is the classical barrier to capture without light. Any error in HSE06's gap passes into these energies. With so little relaxation the barrier can't be told from noise either. This hybrid's light, as it's calculated here, wasn't checked against measurement.", "Each layer's mean position in its plane was held, since in a supercell one defect can make whole layers slide, as it couldn't in a large crystal. That near the conduction-band bottom, and at so high a charge, (−2/−3) may not lie in the gap at all, given the error of the correction for the cell's size. No sure result came of the search for a distortion that traps a hole at a charge of −1, so a lower state at a charge of 0 may have been missed."], "on DD-RSH-CAM": ["Our DFT code then relaxed the perfect cell and six of the defect's structures in DD-RSH-CAM, on the same lattice but without dispersion forces. The perfect cell's atoms moved by up to 0.02 Å, which gained 0.14 eV, and the defect's structures were given the same moves beforehand. The valence-band top and the gap of 1.38 eV are DD-RSH-CAM's by our DFT code for the crystal's own cell, whose atoms were relaxed likewise, but on a k-mesh and with its symmetry kept. That narrowed the gap by 0.11 eV. DD-RSH-CAM's share of exact exchange falls from 100% at short range to 8% at long range, which is the inverse of the crystal's electronic permittivity, and is half way between at 0.3 Å. Where a band edge is made of d levels whose shell isn't full, DD-RSH-CAM's gap can be far too wide: by 1 to 3 eV in the monoxides from MnO to NiO (Liu et al., 2020, J. Phys.: Condens. Matter 32, 015502). In our tests it is 0.7 eV too wide in TiO₂, whose shell is empty, and in LiCoO₂, whose cobalt has no moment, it is 6.5 eV where HSE06 gives 4.2.", "At each structure's end our DFT code searched for a lower electronic state, with the net spin free. The atoms were held in that search, so it can miss a state that is lower only once they have moved. At a charge of +1 the state that counts is that search's, with opposed moments and no net spin, and lies 0.06 eV below the state with no net spin from which the search began, which is part of its gain on relaxing. At a charge of −1 the state that counts is that search's, with opposed moments and no net spin, and lies 0.07 eV below the state with no net spin from which the search began, which is part of its gain on relaxing.", "With r²SCAN+rVV10, VASP also relaxed the states that are stable or nearly so in a larger supercell, of 114 atoms whose images lie 13.8 Å apart, and corrected them likewise. That changed their energies by +0.02 eV at +1, −0.15 eV at 0, −0.10 eV at −1, −0.18 eV at −2 and −0.31 eV at −3. In that cell they and the perfect crystal were last relaxed with four k-points in place of one, which by itself changed their energies by up to 0.01 eV. But at +1 the run with four can't be used, as it didn't finish, moved the far atoms too or brought one of the defect's levels into a band. So the energy there is less sure, and takes that change from the nearest charge that has its own. DD-RSH-CAM wasn't run in that cell, and its energies at those charges are given the same changes. A still larger cell might move a level by up to as much again, either way. Any other charge takes the change of the nearest one that was repeated.", "As the Fermi level rises through the gap, the defect's charge goes from 0 to −1, then −2, then −3. (0/−1) lies 0.36 eV above the valence-band top and 1.01 eV below the conduction-band bottom. (−1/−2) lies 0.77 eV above the valence-band top and 0.60 eV below the conduction-band bottom. (−2/−3) lies 1.22 eV above the valence-band top and 0.16 eV below the conduction-band bottom. No positive state was found to be stable in the gap (though the crossing (+1/0) lies only 0.40 eV inside the valence band).", "Counting from the valence-band top, the study from r²SCAN+rVV10's energies, in HSE06's gap of 1.5 eV, has (0/−1) at 0.49 eV; (−1/−2) at 0.87 eV; (−2/−3) at 1.33 eV. That puts (0/−1) 0.99 eV, (−1/−2) 0.61 eV and (−2/−3) 0.15 eV below HSE06's conduction-band bottom.", "At a charge of −1, it has 6 S at 2.55 Å, where Mo had 6 S at 2.39 Å. At a charge of 0, with one unpaired electron and 85% of the atoms' spin on six Mo, it has 6 S at 2.56 Å, where Mo had 6 S at 2.39 Å. At a charge of −2, with one unpaired electron and 65% of the atoms' spin on three Mo, it has 6 S at 2.53 to 2.56 Å, where Mo had 6 S at 2.39 Å. At a charge of −3, it has 6 S at 2.54 Å, where Mo had 6 S at 2.39 Å.", "The defect's own relaxation in DD-RSH-CAM gained 0.09 eV at +1, 0.01 eV at 0, 0.08 eV at −1, 0.01 eV at −2 and 0.01 eV at −3.", "At a charge of 0 the defect can capture an electron from the conduction-band bottom, which frees 1.01 eV. The atoms then move, by 0.5 amu^½ Å in mass-weighted distance, and give 0.01 eV to phonons, so the emission peaks at 1.00 eV. They relax too little within the cell for the phonons' energy to be told from noise, but by a classical estimate the band is 0.06 eV wide at half its height at 300 K. As it came, that energy is 39 meV, for a Huang–Rhys factor of 0.3, which is only for information. The two states' parabolas cross 21.8 eV up, which is the classical barrier to capture without light. Any error in DD-RSH-CAM's gap passes into these energies. With so little relaxation the barrier can't be told from noise either. This hybrid's light, as it's calculated here, wasn't checked against measurement.", "Each layer's mean position in its plane was held, since in a supercell one defect can make whole layers slide, as it couldn't in a large crystal. That near the conduction-band bottom, and at so high a charge, (−2/−3) may not lie in the gap at all, given the error of the correction for the cell's size. No sure result came of the search for a distortion that traps a hole at a charge of −1, so a lower state at a charge of 0 may have been missed."]}, "run_times": ["HSE06 single point, with a search for lower states, in our DFT code, 2 runs (54 atoms): 192 to 347 s each on 8 vCPUs (AMD EPYC).", "HSE06 relaxation, with a search for lower states, in our DFT code (54 atoms): 106 s on 8 vCPUs (AMD EPYC).", "HSE06 band edges of the host in our DFT code (6 atoms): 6 s on 16 vCPUs (AMD EPYC).", "HSE06 relaxation of the host's own cell in our DFT code (6 atoms): 13 s on 8 vCPUs (AMD EPYC).", "HSE06 band edges of the host in our DFT code (6 atoms): 16 s on 8 vCPUs (Intel Xeon).", "HSE06 relaxation, with a search for lower states, in our DFT code, 6 runs (54 atoms): 15 to 31 s each on one H200.", "DD-RSH-CAM single point, with a search for lower states, in our DFT code, 2 runs (54 atoms): 242 to 482 s each on 8 vCPUs (AMD EPYC, Intel Xeon).", "DD-RSH-CAM relaxation, with a search for lower states, in our DFT code (54 atoms): 112 s on 8 vCPUs (AMD EPYC).", "DD-RSH-CAM band edges of the host in our DFT code (6 atoms): 6 s on 16 vCPUs (AMD EPYC).", "DD-RSH-CAM relaxation of the host's own cell in our DFT code (6 atoms): 11 s on 8 vCPUs (AMD EPYC).", "DD-RSH-CAM band edges of the host in our DFT code (6 atoms): 17 s on 8 vCPUs (Intel Xeon).", "DD-RSH-CAM relaxation, with a search for lower states, in our DFT code, 6 runs (54 atoms): 30 to 46 s each on one H200.", "HSE06 single point of a reference in our DFT code, 2 runs (1 atoms): 11 to 15 s each on 8 vCPUs (AMD EPYC).", "r²SCAN+rVV10 single point, with a search for lower states, in our DFT code, 5 runs (54 atoms): 54 to 225 s each on 8 vCPUs (AMD EPYC).", "r²SCAN+rVV10 single point of a reference in our DFT code, 2 runs (1 atoms): 3 to 4 s each on 8 vCPUs (AMD EPYC).", "G₀W₀ of the host in our DFT code (6 atoms): 5 s on 32 vCPUs (AMD EPYC).", "G₀W₀ of a doped supercell in our DFT code, 2 runs (54 atoms): 60 to 111 s each on 16 vCPUs (AMD EPYC)."]}